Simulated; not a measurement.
{"formula": "Ca2NBr", "space_group": "R-3m", "property": "elastic stiffness", "method": {"name": "r²SCAN, from the stresses under strains of about 1% with the atoms relaxed, at 0 K", "program": "dft", "known_error": "In our tests of r²SCAN on semiconductors and insulators without moments, the bulk modulus was typically 6% from the measured one (167 crystals), and the shear modulus 4%, mostly too high (57)."}, "notes": ["The constants are the independent ones, in Voigt's notation, with x along a and y in the plane of a and b.", "The first three moduli are a polycrystal's, as Hill's means of Reuss's and Voigt's bounds, and they give the sound speeds and the Debye temperature. The hydrostatic bulk modulus is a single crystal's, in the limit of zero pressure. The minimum conductivity is Cahill's estimate of what vibrations alone would carry in the same solid fully disordered, at high temperature, and isn't the crystal's.", "An elastically stable crystal can still have unstable vibrations.", "The remaining notes are on the crystal's structure and ground state.", "The gap in r²SCAN is typically 20 to 30% too narrow, by our tests."], "values": {"bulk_modulus_GPa": 61.2, "shear_modulus_GPa": 40.4, "young_modulus_GPa": 99.4, "poisson_ratio": 0.23, "elastically_stable": true, "elastic_constants_GPa": {"C11": 129, "C12": 37.5, "C13": 27.4, "C33": 110, "C44": 33.9, "C14": 4.5}, "density_g_per_cm3": 3.55, "hydrostatic_bulk_modulus_GPa": 60.8, "bulk_modulus_bounds_GPa": [60.8, 61.5], "shear_modulus_bounds_GPa": [39.7, 41.2], "universal_anisotropy_index": 0.19, "bulk_over_shear_modulus": 1.51, "young_moduli_along_x_y_z_GPa": [114, 114, 101], "linear_compressibilities_along_x_y_z_per_TPa": [4.91, 4.91, 6.62], "longitudinal_sound_speed_km_per_s": 5.69, "transverse_sound_speed_km_per_s": 3.37, "mean_sound_speed_km_per_s": 3.74, "debye_temperature_K": 408, "minimum_lattice_thermal_conductivity_W_per_m_K": 0.93}, "structure": {"cell": {"a": 3.701, "c": 20.581}, "sites": [["Ca", "6c", 0, 0, 0.2744], ["N", "3a", 0, 0, 0], ["Br", "3b", 0, 0, 0.5]], "relaxed_in": "r²SCAN", "starting_structure": "a calculated one from the Materials Project"}, "ground_state": {"method": "r²SCAN", "program": "dft", "energy_above_hull_meV_per_atom": 0, "magnetic_order": "none"}, "run_times": {"this_property": ["r²SCAN relaxation in a fixed cell for the elastic constants, 4 runs (4 atoms, 256 k-points, 3 steps): 9 to 11 s each on 4 vCPUs (AMD EPYC), summing to 40 s."]}}